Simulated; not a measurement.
{"formula": "MnRu", "space_group": "Pm-3m", "property": "relaxed structure and formation energy", "method": {"name": "r²SCAN", "program": "dft", "known_error": "On magnetic metals in our tests, it missed measured formation enthalpies by 0.08 eV per atom and volumes by 2% on average. Its competing phases and elements may have used one too. Put on one zero, their energies agreed within 0.13 meV per atom in nine of ten, but about one magnetic run in fifty ended in another state."}, "notes": ["A learned potential took the relaxation's first steps, and DFT finished it. No distortion of lower symmetry was looked for, except any that an order of spins or orbitals brings, so the crystal may be unstable against one.", "The hull is built from a list of measured and predicted phases of these elements, in the same method. Most of those were relaxed by a learned potential and then loosely by DFT, which in a few left the potential's cell as it was.", "In our tests the cohesive energies of 22 transition metals missed by 0.4 eV per atom on average, and a compound carries its elements' errors in proportion.", "The states at the Fermi level are averaged over about 0.1 eV.", "The formation energy is relative to antiferromagnetic δ-Mn (lower in r²SCAN than its usual form) and hcp Ru.", "r²SCAN can give a metal moments that are too large, or that the real one lacks, and can choose the wrong order.", "r²SCAN's large moments on Mn made several metals' volumes over 5% too large in our tests."], "structure": {"cell": {"a": 2.994}, "sites": [["Mn", "1a", 0, 0, 0], ["Ru", "1b", 0.5, 0.5, 0.5]], "relaxed_in": "r²SCAN", "before_relaxation": {"source": "a calculated one from the Open Quantum Materials Database", "space_group": "Pm-3m", "cell": {"a": 2.986}, "sites": [["Mn", "1a", 0, 0, 0], ["Ru", "1b", 0.5, 0.5, 0.5]]}}, "values": {"formation_energy_eV_per_atom": -0.122, "energy_above_hull_meV_per_atom": 0, "cohesive_energy_eV_per_atom": 4.88, "band_gap_eV": 0.0, "states_at_fermi_level_per_eV_per_atom": 0.48, "unenhanced_sommerfeld_coefficient_mJ_per_K2_per_mol_of_atoms": 1.14, "density_g_per_cm3": 9.66, "volume_Å3_per_atom": 13.41, "magnetic_order": "ferromagnetic", "kind_of_order_is_decided_in_this_method": true, "net_moment_μB_per_formula_unit": 3.15, "dimensions_of_bonding": 3, "is_polar": false, "nearest_neighbours_Å": {"Mn–Ru": 2.59}, "neighbours": {"Mn": "8 Ru at 2.59 Å and 6 Mn at 2.99 Å", "Ru": "8 Mn at 2.59 Å and 6 Ru at 2.99 Å"}, "lowest_mixture_of_other_formulas": [{"formula": "Mn3Ru", "space_group": "P4/mmm", "share_of_atoms": 0.667, "formation_energy_eV_per_atom": -0.151, "structure_is_from": "our own calculations"}, {"formula": "Ru", "share_of_atoms": 0.333}], "energy_above_that_mixture_meV_per_atom": -21}, "notes_on_the_results": {"notes": ["Learned potentials relaxed some other structures of this formula and put them higher, and DFT didn't calculate them. The nearest is in space group P-6m2, and is estimated to lie about 180 meV per atom higher.", "The relaxed crystal is itself among the listed phases, one built by analogy."]}, "run_times": {"relaxation_and_ground_state": ["The learned potential PET-OMat, first guess at the structure, which DFT may not use (2 atoms): 9 s on 4 vCPUs (AMD EPYC).", "r²SCAN single point, 9 runs (spin-polarised): from 4 s (2 atoms, 500 k-points) to 31 s (8 atoms, 864 k-points, light settings) on 4 vCPUs (AMD EPYC), summing to 2.1 min.", "r²SCAN relaxation, 4 runs (spin-polarised): from 9 s (2 atoms, 3,456 k-points, 5 steps) to 18 s (2 atoms, 8,788 k-points, 4 steps) on 4 vCPUs (AMD EPYC), summing to 60 s.", "r²SCAN relaxation (4 atoms, 3,840 k-points, spin-polarised, 7 steps): 31 s on 16 vCPUs (AMD EPYC).", "r²SCAN single point with band energies (2 atoms, 8,788 k-points, bands at 288 k-points, spin-polarised): 10 s on 4 vCPUs (AMD EPYC).", "Together these used 22 vCPU-minutes."]}}